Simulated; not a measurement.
{"series": "Guests put into the same voids of amorphous Ru₅₀Ta₅₀, in which only the guest changes", "guest": "B", "host": "amorphous Ru₅₀Ta₅₀", "what": "One extra B atom, put in turn into each cell's roomiest void and the roomiest that lies 4.5 Å or more from that, and the lowest way that was found out of the place in which it comes to rest. That can be the site of a host atom, which it has pushed away. These are single hops, often uphill or with neighbours moving too, and not a path across the film.", "method": "Plane-wave PAW DFT in our DFT code, in neutral cells at the host's own lattice, with a Gaussian smearing of 0.1 eV and no vibrational terms. r²SCAN relaxed the atoms to about 0.025 eV/Å, and ran climbing-image elastic bands to 0.06, at the one k-point (¼, ¼, ¼) and without the program's default test that a top has only one unstable direction. Its energies are single points with a search for lower electronic states, on a shifted 2×2×2 mesh, with a smooth cutoff centred on 510 eV, and are extrapolated to no smearing. PBEsol and RPBE have the same structures, scaled to the host's volume in that functional, with no relaxation or search of their own, so a very low barrier can come out negative. They start from r²SCAN's state, or for a foreign guest from V to Ni afresh, with a moment on it.", "search": "The learned potential PET-MAD-S 1.6 let the guest fall, up to six times, to any lower state that it found within 2 Å or behind a barrier under 0.3 eV. It then pulled it in up to 16 directions until it rested in a well 2 Å or more away, and relaxed up to six of those paths. r²SCAN ran up to four of the lowest. From r²SCAN's start, another learned potential then made bands to up to 32 points around the guest, and r²SCAN ran up to three of the lowest. Where r²SCAN met a lower start, both searches proposed again from there, for up to six rounds in all. r²SCAN's lowest band from the last start that moves the guest 1.8 Å or more is given, with any that ends in a well preferred.", "definitions": "The solution energy is the cell's with the guest, less the host's and that of an atom of the guest's element. Where the host relaxed to a lower state once the guest was taken out, that state is the reference (host_settled_by_eV). The barrier is the path's top over its start, and the top over the element is the sum of those two. Any settling of the glass along the path counts in its top and end. An element's reference is its crystal, relaxed in each functional: α-rhombohedral B. A rate is (kT/h) exp(−barrier/kT), with that prefactor assumed, for a guest that is already at the start. It ignores the hop back, and so is no rate of diffusion. Neighbours lie within 0.45 Å of the sum of the two covalent radii. Charges and volumes are Bader's, and are null where the program warned of unstable basins at or beside the guest, and for Be, whose charges proved erratic. Moments are Hirshfeld's, and in a host that is otherwise no magnet a small one on the cell alone may be an artefact. atoms_near lists those within 3.6 Å of the guest, by their x, y and z from it in Å. band is at the one k-point, and gives each image's distance of the guest from its start in Å, and its energy in eV. Of the other bands, an unfinished one was usually stopped as too high, so its top is no saddle, and one to no well ends under 0.05 eV below its top. band's_warnings are the program's own codes. estimated_change_at_a_relaxed_volume_eV comes from the pressures and the bulk modulus, and isn't included in any value.", "lab_check": "This missed its check. In 16 scored cases in glasses of metals alone, the main method's mean barrier was on average 48% from the measured activation energy of diffusion (Hahn et al., 1987; Dörner and Mehrer, 1991; Sharma et al., 1994; Faupel et al., 2003; Rigoni et al., 2024), and too low in all, where our mark was 20%. So these single hops' barriers and rates shouldn't be taken for those of long-range diffusion. Changes between guests in one glass were off by a mean of 0.18 eV, or 65% of their measured size, and 8 of the 8 over 0.3 eV had the right sign. Ag's mean barrier in CuZr was 32% over a doubtful measurement that we had set aside beforehand. No solution energy was checked.", "known_errors": "Sites differ, so in nitrides and carbides a case's mean solution energy has a standard error of about 0.24 eV (34% of its typical size), and its mean barrier one of 0.23 eV (18%). In other hosts those are 0.16 eV (26%) and 0.18 eV (16%). A missed path leaves a barrier too high, and a missed site leaves a solution energy too high and usually its barrier too low. A settling of the glass that no run exposed counts as binding, and leaves a solution energy too low. The later rounds of the search lowered the first round's top by over 0.1 eV in 161 of 791 voids. In 5% of hops the motion across the top is chiefly the host's, so the barrier of the guest's own step may differ. In 15 cases, a search twice as hard from another seed moved 90 solution energies by a mean of 0.24 eV (31% of their mean size): 22 down and 14 up by over 0.1 eV, and at worst by 2.0. It moved 88 barriers by a mean of 0.29 eV (22% of their mean size): 22 down and 24 up by over 0.1 eV, and at worst by 2.5. It moved those 15 cases' mean barriers by a mean of 0.16 eV (12% of their mean size). Going from the one k-point to the mesh moved 1309 barriers of voids and vacancies by a mean of 0.05 eV (5% of their mean size), and a 3×3×3 mesh then moved 16 voids' barriers by a mean of 0.02 eV (1% of their mean size). VASP's r²SCAN, on the same structures, differed from 23 barriers by a mean of 0.005 eV (0.5% of their mean size). The test of a top's order left 13 voids' barriers unchanged, 12 of them in metallic glasses. Three more, in trial cells of nitrides, gave no comparison, as the repeat found a lower start. No larger cell was tried.", "the_host": {"cells": "3 periodic cells with no surface, chosen from four or five for a low energy and no strong Bragg peak, though so small a cell can be partly ordered or demixed. Learned potentials quenched them from the melt (NEP89, under 1 GPa, at about 9 K/ps; PET-MAD-S 1.6 at about 60 and 70 K/ps). The learned PET-MAD-S 1.6 annealed each briefly and kept whichever of 550 or more local disturbances, swaps of unlike atoms among them, lowered it, and r²SCAN relaxed it to about zero stress. Such a glass can still settle further, and a deposited film can be more porous, less pure or crystalline.", "atoms_in_a_cell": {"Ru": 50, "Ta": 50}, "in_r²SCAN_without_spin": {"density_g_cm3": 14.5, "one_cell's_rough_bulk_modulus_GPa": 250, "states_at_the_Fermi_level_per_eV_and_atom": 0.72, "mean_Bader_charges_e": {"Ru": -1.0, "Ta": 1.0}}}, "over_the_voids": {"solution_energy_eV": {"count": 6, "mean": {"r²SCAN": -1.14, "PBEsol": -1.2, "RPBE": -1.07}, "r²SCAN's_range": [-1.36, -0.61], "r²SCAN's_standard_error": 0.13, "methods'_agreement_beyond_0.05_eV": {"on_each_member's_sign": {"agree": 6, "disagree": 0}, "on_each_pair's_order": {"agree": 12, "disagree": 0, "too_close_to_tell": 3}}}, "barrier_eV": {"count": 6, "mean": {"r²SCAN": 1.13, "PBEsol": 1.16, "RPBE": 1.04}, "r²SCAN's_range": [0.5, 1.63], "r²SCAN's_standard_error": 0.15, "methods'_agreement_beyond_0.05_eV": {"on_each_member's_sign": {"agree": 6, "disagree": 0}, "on_each_pair's_order": {"agree": 11, "disagree": 0, "too_close_to_tell": 4}}}, "top_over_the_element_eV": {"count": 6, "mean": {"r²SCAN": -0.01, "PBEsol": -0.04, "RPBE": -0.02}, "r²SCAN's_range": [-0.84, 0.51], "r²SCAN's_standard_error": 0.2, "methods'_agreement_beyond_0.05_eV": {"on_each_member's_sign": {"agree": 5, "disagree": 0, "too_close_to_tell": 1}, "on_each_pair's_order": {"agree": 14, "disagree": 0, "too_close_to_tell": 1}}}}, "voids": [{"cell": 1, "solution_energy_eV": {"r²SCAN": -0.93, "PBEsol": -0.98, "RPBE": -0.85}, "barrier_eV": {"r²SCAN": 1.1, "PBEsol": 1.16, "RPBE": 1.0}, "top_over_the_element_eV": {"r²SCAN": 0.16, "PBEsol": 0.18, "RPBE": 0.15}, "end_over_start_eV": {"r²SCAN": 0.86, "PBEsol": 0.9, "RPBE": 0.8}, "log10_of_the_hop's_rate_per_s": {"100 °C": {"r²SCAN": -2.0, "PBEsol": -2.8, "RPBE": -0.6, "spread": 2.2}, "400 °C": {"r²SCAN": 4.9, "PBEsol": 4.4, "RPBE": 5.7, "spread": 1.3}}, "in_r²SCAN": {"start's_distance_from_the_void_Å": 1.4, "at_the_start": {"neighbours": {"Ru": {"count": 4, "shortest_Å": 2.14, "mean_Å": 2.35}, "Ta": {"count": 4, "shortest_Å": 2.31, "mean_Å": 2.53}}, "charge_e": -0.72, "volume_Å³": 9.8, "moment_μB": 0.0, "atoms_near": "Ru 1.25 -1.74 0.10; Ru 1.19 0.31 1.86; Ta -1.31 1.21 -1.47; Ru -1.63 1.02 1.43; Ta 0.33 2.42 0.50; Ta -0.81 -1.44 1.92; Ru 2.19 1.05 -0.97; Ta 0.99 -0.40 -2.59; Ru -2.57 -1.20 -0.13; Ru -1.22 -1.50 -2.58; Ta -0.94 -3.28 -0.53"}, "host_atoms_displaced_over_1_Å_at_the_start": {}, "rise_in_the_cell's_pressure_on_insertion_GPa": 0.73, "estimated_change_at_a_relaxed_volume_eV": {"solution_energy": -0.01, "barrier": -0.02}, "at_the_top": {"neighbours": {"Ru": {"count": 3, "shortest_Å": 2.01, "mean_Å": 2.28}, "Ta": {"count": 3, "shortest_Å": 2.25, "mean_Å": 2.35}}, "charge_e": -0.64, "volume_Å³": 10.1, "moment_μB": 0.0, "atoms_near": "Ru -0.15 0.66 1.89; Ru -1.23 -1.61 -0.67; Ta 0.17 0.47 -2.19; Ta 1.45 1.88 -0.05; Ta 0.48 -1.93 1.38; Ru 2.42 -0.15 1.18; Ta -2.76 0.97 -0.69; Ta -2.44 -1.06 1.72; Ru 2.48 -2.22 -0.45; Ta -1.12 3.38 0.46"}, "moving_most_across_the_top": "the guest", "at_the_end": {"neighbours": {"Ru": {"count": 2, "shortest_Å": 2.05, "mean_Å": 2.18}, "Ta": {"count": 6, "shortest_Å": 2.39, "mean_Å": 2.6}}, "charge_e": -0.87, "volume_Å³": 10.7, "moment_μB": 0.0}, "jump_Å": 2.3, "neighbours_left_behind": 4, "other_atoms_that_moved_over_1_Å": ["Ru 1.3"], "band": [[0.0, 0.0], [0.2, 0.04], [0.5, 0.18], [0.9, 0.68], [1.4, 1.04], [1.9, 0.87], [2.3, 0.77]], "other_bands'_tops_eV": ["1.04", "1.04 (to no well)", "1.04 (to no well)", "1.85 (unfinished)", "1.94 (unfinished)"], "moved_with_spin": false, "rise_in_the_cell's_pressure_from_start_to_top_GPa": 0.57}}, {"cell": 1, "solution_energy_eV": {"r²SCAN": -1.35, "PBEsol": -1.44, "RPBE": -1.25}, "barrier_eV": {"r²SCAN": 1.63, "PBEsol": 1.63, "RPBE": 1.48}, "top_over_the_element_eV": {"r²SCAN": 0.28, "PBEsol": 0.2, "RPBE": 0.23}, "end_over_start_eV": {"r²SCAN": 1.26, "PBEsol": 1.3, "RPBE": 1.18}, "log10_of_the_hop's_rate_per_s": {"100 °C": {"r²SCAN": -9.1, "PBEsol": -9.2, "RPBE": -7.1, "spread": 2.1}, "400 °C": {"r²SCAN": 0.9, "PBEsol": 0.9, "RPBE": 2.1, "spread": 1.2}}, "in_r²SCAN": {"start's_distance_from_the_void_Å": 0.4, "at_the_start": {"neighbours": {"Ru": {"count": 5, "shortest_Å": 2.15, "mean_Å": 2.28}, "Ta": {"count": 3, "shortest_Å": 2.36, "mean_Å": 2.44}}, "charge_e": -0.65, "volume_Å³": 8.7, "moment_μB": 0.0, "atoms_near": "Ru -1.64 -1.38 -0.20; Ru -0.32 0.26 -2.18; Ru 1.07 -1.50 1.25; Ru -0.11 0.93 2.07; Ta 2.25 0.69 0.06; Ta -2.01 1.31 0.20; Ru 0.21 2.48 -0.30; Ta 0.71 -2.09 -1.32; Ta -1.06 -1.86 2.61"}, "host_atoms_displaced_over_1_Å_at_the_start": {}, "rise_in_the_cell's_pressure_on_insertion_GPa": 0.65, "estimated_change_at_a_relaxed_volume_eV": {"solution_energy": -0.01, "barrier": -0.03}, "at_the_top": {"neighbours": {"Ru": {"count": 3, "shortest_Å": 1.96, "mean_Å": 2.12}, "Ta": {"count": 3, "shortest_Å": 2.23, "mean_Å": 2.32}}, "charge_e": -0.72, "volume_Å³": 9.2, "moment_μB": 0.0, "atoms_near": "Ru 0.92 -0.76 -1.56; Ru -0.21 -1.89 1.02; Ta -0.93 0.96 1.78; Ru 1.42 1.57 0.76; Ta -1.80 -0.89 -1.15; Ta -0.58 2.06 -1.09; Ta 2.43 1.42 -1.65; Ru 0.98 0.00 3.26; Ta 3.27 -0.19 1.17; Ta 1.83 -2.98 -0.15; Ta -2.90 -1.28 1.53"}, "moving_most_across_the_top": "the guest", "at_the_end": {"neighbours": {"Ru": {"count": 3, "shortest_Å": 2.1, "mean_Å": 2.21}, "Ta": {"count": 5, "shortest_Å": 2.21, "mean_Å": 2.47}}, "charge_e": -0.98, "volume_Å³": 9.6, "moment_μB": 0.0}, "jump_Å": 2.3, "neighbours_left_behind": 4, "other_atoms_that_moved_over_1_Å": ["Ru 1.0", "Ta 1.0"], "band": [[0.0, 0.0], [0.2, 0.25], [0.7, 1.19], [1.2, 1.25], [1.6, 1.0], [1.7, 1.18], [1.8, 1.52], [1.9, 1.47], [2.1, 1.38], [2.3, 1.25]], "other_bands'_tops_eV": ["1.71", "1.77", "1.87", "1.64 (to no well)", "1.75 (unfinished)"], "moved_with_spin": false, "rise_in_the_cell's_pressure_from_start_to_top_GPa": 0.68}}, {"cell": 2, "solution_energy_eV": {"r²SCAN": -1.36, "PBEsol": -1.51, "RPBE": -1.34}, "barrier_eV": {"r²SCAN": 1.11, "PBEsol": 1.28, "RPBE": 1.11}, "top_over_the_element_eV": {"r²SCAN": -0.25, "PBEsol": -0.23, "RPBE": -0.23}, "end_over_start_eV": {"r²SCAN": 0.5, "PBEsol": 0.6, "RPBE": 0.51}, "log10_of_the_hop's_rate_per_s": {"100 °C": {"r²SCAN": -2.1, "PBEsol": -4.4, "RPBE": -2.1, "spread": 2.3}, "400 °C": {"r²SCAN": 4.9, "PBEsol": 3.6, "RPBE": 4.9, "spread": 1.3}}, "in_r²SCAN": {"start's_distance_from_the_void_Å": 0.2, "at_the_start": {"neighbours": {"Ru": {"count": 5, "shortest_Å": 2.14, "mean_Å": 2.24}, "Ta": {"count": 3, "shortest_Å": 2.41, "mean_Å": 2.43}}, "charge_e": -0.67, "volume_Å³": 8.4, "moment_μB": 0.0, "atoms_near": "Ru -1.61 0.86 -1.13; Ru 1.80 0.54 1.09; Ru 0.34 -0.78 -2.08; Ru -0.49 1.97 1.10; Ru -0.32 -0.76 2.17; Ta 0.98 -2.20 0.13; Ta 1.23 1.60 -1.37; Ta -1.82 -1.62 0.22; Ta 3.30 -0.44 -0.97; Ru -3.19 1.23 0.97"}, "host_atoms_displaced_over_1_Å_at_the_start": {}, "rise_in_the_cell's_pressure_on_insertion_GPa": 0.59, "estimated_change_at_a_relaxed_volume_eV": {"solution_energy": -0.01, "barrier": -0.02}, "at_the_top": {"neighbours": {"Ru": {"count": 3, "shortest_Å": 1.98, "mean_Å": 2.2}, "Ta": {"count": 4, "shortest_Å": 2.2, "mean_Å": 2.49}}, "charge_e": -0.57, "volume_Å³": 9.1, "moment_μB": 0.0, "atoms_near": "Ru 0.98 -0.01 -1.72; Ru -1.13 1.65 -0.27; Ta -1.46 -0.67 1.51; Ta 1.33 -1.33 1.21; Ru -0.43 -2.35 -1.04; Ta 1.53 2.26 -0.42; Ta -1.81 -0.30 -2.06; Ru 2.13 1.34 2.06; Ru 0.01 2.72 1.94; Ta 2.25 -2.26 -1.41; Ru 0.18 -0.13 3.51; Ru -3.50 0.36 -0.05"}, "moving_most_across_the_top": "the guest", "at_the_end": {"neighbours": {"Ru": {"count": 4, "shortest_Å": 2.13, "mean_Å": 2.27}, "Ta": {"count": 4, "shortest_Å": 2.24, "mean_Å": 2.42}}, "charge_e": -0.85, "volume_Å³": 9.0, "moment_μB": 0.0}, "jump_Å": 2.37, "neighbours_left_behind": 4, "other_atoms_that_moved_over_1_Å": [], "band": [[0.0, 0.0], [0.1, 0.04], [0.6, 0.31], [1.4], [1.8, 0.8], [2.1, 0.55], [2.4, 0.45]], "other_bands'_tops_eV": ["0.97", "1.01", "1.01", "1.75 (unfinished)"], "moved_with_spin": false, "rise_in_the_cell's_pressure_from_start_to_top_GPa": 0.49}}, {"cell": 2, "solution_energy_eV": {"r²SCAN": -0.61, "PBEsol": -0.64, "RPBE": -0.54}, "barrier_eV": {"r²SCAN": 1.12, "PBEsol": 1.08, "RPBE": 0.99}, "top_over_the_element_eV": {"r²SCAN": 0.51, "PBEsol": 0.44, "RPBE": 0.45}, "end_over_start_eV": {"r²SCAN": 0.52, "PBEsol": 0.52, "RPBE": 0.43}, "log10_of_the_hop's_rate_per_s": {"100 °C": {"r²SCAN": -2.2, "PBEsol": -1.7, "RPBE": -0.5, "spread": 1.7}, "400 °C": {"r²SCAN": 4.8, "PBEsol": 5.1, "RPBE": 5.7, "spread": 0.9}}, "in_r²SCAN": {"start's_distance_from_the_void_Å": 0.8, "at_the_start": {"neighbours": {"Ru": {"count": 3, "shortest_Å": 2.23, "mean_Å": 2.35}, "Ta": {"count": 5, "shortest_Å": 2.31, "mean_Å": 2.47}}, "volume_Å³": 10.3, "moment_μB": 0.0, "atoms_near": "Ru -0.46 1.92 -1.03; Ta -1.04 -0.83 1.89; Ru -0.50 -2.22 -0.49; Ta 2.04 0.85 -0.78; Ru 1.62 -0.18 1.91; Ta -0.12 -0.66 -2.42; Ta -2.47 0.14 -0.54; Ta 0.45 2.20 1.45; Ru 2.34 -1.73 -0.39; Ta 0.90 -2.85 1.46; Ru -2.35 2.03 1.33"}, "host_atoms_displaced_over_1_Å_at_the_start": {}, "rise_in_the_cell's_pressure_on_insertion_GPa": 0.78, "estimated_change_at_a_relaxed_volume_eV": {"solution_energy": -0.02, "barrier": -0.01}, "at_the_top": {"neighbours": {"Ru": {"count": 2, "shortest_Å": 2.16, "mean_Å": 2.18}, "Ta": {"count": 5, "shortest_Å": 2.22, "mean_Å": 2.45}}, "volume_Å³": 10.3, "moment_μB": 0.0, "atoms_near": "Ru -1.47 1.54 0.36; Ru 0.39 1.02 -1.92; Ta 0.06 -2.10 0.72; Ta 1.52 1.53 0.60; Ta -1.57 -0.81 -1.45; Ta -0.86 -0.21 2.35; Ta 2.57 -0.39 -1.47; Ru 2.55 -1.21 1.13; Ru 0.04 3.51 -0.71"}, "moving_most_across_the_top": "the guest", "at_the_end": {"neighbours": {"Ru": {"count": 2, "shortest_Å": 1.98, "mean_Å": 2.12}, "Ta": {"count": 4, "shortest_Å": 2.14, "mean_Å": 2.28}}, "charge_e": -1.05, "volume_Å³": 9.9, "moment_μB": 0.0}, "jump_Å": 2.16, "neighbours_left_behind": 4, "other_atoms_that_moved_over_1_Å": [], "band": [[0.0, 0.0], [0.6, 0.27], [1.2, 0.75], [1.7], [2.1, 0.84], [2.2, 0.82], [2.2, 0.73]], "other_bands'_tops_eV": ["1.02", "1.07", "1.11", "1.23", "1.23"], "moved_with_spin": false, "rise_in_the_cell's_pressure_from_start_to_top_GPa": 0.3}}, {"cell": 3, "solution_energy_eV": {"r²SCAN": -1.25, "PBEsol": -1.22, "RPBE": -1.16}, "barrier_eV": {"r²SCAN": 1.33, "PBEsol": 1.26, "RPBE": 1.22}, "top_over_the_element_eV": {"r²SCAN": 0.08, "PBEsol": 0.04, "RPBE": 0.05}, "end_over_start_eV": {"r²SCAN": 0.96, "PBEsol": 0.96, "RPBE": 0.89}, "log10_of_the_hop's_rate_per_s": {"100 °C": {"r²SCAN": -5.1, "PBEsol": -4.2, "RPBE": -3.5, "spread": 1.6}, "400 °C": {"r²SCAN": 3.2, "PBEsol": 3.7, "RPBE": 4.0, "spread": 0.8}}, "in_r²SCAN": {"start's_distance_from_the_void_Å": 0.3, "at_the_start": {"neighbours": {"Ru": {"count": 2, "shortest_Å": 2.15, "mean_Å": 2.17}, "Ta": {"count": 5, "shortest_Å": 2.25, "mean_Å": 2.32}}, "charge_e": -1.15, "volume_Å³": 9.9, "moment_μB": 0.0, "atoms_near": "Ru -0.31 -1.54 -1.46; Ru -1.00 1.93 0.33; Ta -1.33 -1.09 1.45; Ta 1.24 1.28 -1.40; Ta 1.96 -1.25 -0.06; Ta 0.72 0.99 2.01; Ta -2.10 0.15 -1.17; Ru 0.00 -3.43 0.61; Ru 1.65 3.07 0.47"}, "host_atoms_displaced_over_1_Å_at_the_start": {}, "rise_in_the_cell's_pressure_on_insertion_GPa": 0.81, "estimated_change_at_a_relaxed_volume_eV": {"solution_energy": -0.01, "barrier": -0.01}, "at_the_top": {"neighbours": {"Ru": {"count": 2, "shortest_Å": 2.06, "mean_Å": 2.06}, "Ta": {"count": 4, "shortest_Å": 2.24, "mean_Å": 2.3}}, "charge_e": -0.86, "volume_Å³": 9.4, "moment_μB": 0.0}, "moving_most_across_the_top": "the guest", "at_the_end": {"neighbours": {"Ru": {"count": 3, "shortest_Å": 2.03, "mean_Å": 2.19}, "Ta": {"count": 4, "shortest_Å": 2.21, "mean_Å": 2.31}}, "charge_e": -0.89, "volume_Å³": 9.0, "moment_μB": 0.0}, "jump_Å": 2.74, "neighbours_left_behind": 4, "other_atoms_that_moved_over_1_Å": [], "band": [[0.0, 0.0], [0.1, 0.18], [0.7, 0.65], [1.4], [2.1, 1.28], [2.5, 1.07], [2.7, 0.93]], "other_bands'_tops_eV": ["1.28", "1.31", "1.31", "1.32", "1.75 (unfinished)"], "moved_with_spin": false, "rise_in_the_cell's_pressure_from_start_to_top_GPa": 0.18}}, {"cell": 3, "solution_energy_eV": {"r²SCAN": -1.34, "PBEsol": -1.38, "RPBE": -1.25}, "barrier_eV": {"r²SCAN": 0.5, "PBEsol": 0.52, "RPBE": 0.47}, "top_over_the_element_eV": {"r²SCAN": -0.84, "PBEsol": -0.86, "RPBE": -0.78}, "end_over_start_eV": {"r²SCAN": 0.23, "PBEsol": 0.27, "RPBE": 0.21}, "log10_of_the_hop's_rate_per_s": {"100 °C": {"r²SCAN": 6.1, "PBEsol": 5.9, "RPBE": 6.6, "spread": 0.7}, "400 °C": {"r²SCAN": 9.4, "PBEsol": 9.2, "RPBE": 9.7, "spread": 0.5}}, "in_r²SCAN": {"start's_distance_from_the_void_Å": 0.5, "at_the_start": {"neighbours": {"Ru": {"count": 4, "shortest_Å": 2.07, "mean_Å": 2.22}, "Ta": {"count": 4, "shortest_Å": 2.32, "mean_Å": 2.55}}, "charge_e": -0.62, "volume_Å³": 9.0, "moment_μB": 0.0, "atoms_near": "Ru 1.26 -1.57 0.49; Ru 1.36 0.25 -1.63; Ru -1.80 0.35 1.15; Ta -0.63 2.18 -0.49; Ru -1.70 -0.02 -1.82; Ta 2.03 1.44 0.71; Ta -0.87 -2.23 -1.06; Ta 0.05 -0.54 2.61; Ru -1.11 -2.85 1.44"}, "host_atoms_displaced_over_1_Å_at_the_start": {}, "rise_in_the_cell's_pressure_on_insertion_GPa": 0.68, "estimated_change_at_a_relaxed_volume_eV": {"solution_energy": -0.01, "barrier": 0.0}, "at_the_top": {"neighbours": {"Ru": {"count": 3, "shortest_Å": 2.15, "mean_Å": 2.29}, "Ta": {"count": 4, "shortest_Å": 2.24, "mean_Å": 2.45}}, "charge_e": -0.82, "volume_Å³": 9.9, "moment_μB": 0.0, "atoms_near": "Ru -2.11 -0.26 0.32; Ru 0.81 -2.02 -0.26; Ta 1.92 1.14 -0.22; Ta -0.98 1.55 -1.36; Ta -0.42 -1.25 2.03; Ru 0.85 -0.37 -2.34; Ta -0.05 2.55 1.28; Ru 1.34 0.75 2.53; Ta 2.56 -1.29 1.62; Ta -1.16 -2.70 -1.93; Ru 3.24 -0.91 -1.12; Ru -2.18 -0.57 -2.75"}, "moving_most_across_the_top": "the guest", "at_the_end": {"neighbours": {"Ru": {"count": 3, "shortest_Å": 2.14, "mean_Å": 2.36}, "Ta": {"count": 5, "shortest_Å": 2.25, "mean_Å": 2.41}}, "charge_e": -1.05, "volume_Å³": 10.2, "moment_μB": 0.0}, "jump_Å": 2.27, "neighbours_left_behind": 4, "other_atoms_that_moved_over_1_Å": [], "band": [[0.0, 0.0], [0.5, 0.25], [1.1, 0.57], [1.5, 0.44], [1.8, 0.35], [2.0, 0.34], [2.3, 0.3]], "other_bands'_tops_eV": ["0.57", "1.00 (unfinished)", "1.04 (unfinished)", "1.16 (unfinished)", "1.33 (unfinished)"], "moved_with_spin": false, "rise_in_the_cell's_pressure_from_start_to_top_GPa": 0.09}}], "run_times": ["a search for paths on the learned potential PET-MAD-S 1.6 (101 atoms): 1,244 s on 16 vCPUs (Intel Xeon).", "r²SCAN relaxations and elastic bands in our DFT code, for a guest in a void, 6 runs (101 atoms): 1,468 to 4,347 s each on 16 vCPUs (AMD EPYC 9755, Intel Xeon 6975P-C).", "searches for saddles and their ends with a learned potential, and not DFT, 7 runs (101 atoms): 73 to 127 s each on one shared H100.", "r²SCAN relaxations and elastic bands in our DFT code, for a guest in a void, 8 runs (101 atoms): 44 to 112 s each on one H100.", "a search for paths on the learned potential PET-MAD-S 1.6 (101 atoms): 1,132 s on 4 vCPUs (Intel Xeon).", "searches for lower electronic states, and single points in r²SCAN, PBEsol and RPBE, in our DFT code, 6 runs (101 atoms): 146 to 179 s each on one H100.", "r²SCAN relaxation of an element's crystal in our DFT code (12 atoms): 8 s on 8 vCPUs (AMD EPYC).", "PBEsol relaxation of an element's crystal in our DFT code (12 atoms): 7 s on 8 vCPUs (AMD EPYC).", "RPBE relaxation of an element's crystal in our DFT code (12 atoms): 7 s on 8 vCPUs (AMD EPYC).", "searches for lower electronic states, and single points in r²SCAN, PBEsol and RPBE, in our DFT code, 3 runs (100 atoms): 46 to 56 s each on one H200."]}